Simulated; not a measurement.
{"formula": "CoRh2Te2", "space_group": "Ibam", "property": "altermagnetism and spin splitting", "method": {"name": "r²SCAN", "program": "dft", "known_error": "Its classing of a given order agreed with a second analysis for all 137 antiferromagnets in our tests, so it is as sure as the calculated order and structure."}, "notes": ["The values leave out spin–orbit coupling.", "The remaining notes are on the crystal's structure and ground state.", "r²SCAN can give a metal moments that are too large, or that the real one lacks, and can choose the wrong order.", "r²SCAN puts the magnetic metals Cr, Fe and Co too low in energy beside many of their compounds, so this crystal's energy above the hull may be too high."], "structure": {"cell": {"a": 6.216, "b": 10.905, "c": 5.117}, "sites": [["Co", "4a", 0, 0, 0.25], ["Rh", "8j", 0.1387, 0.3941, 0], ["Te", "8j", 0.2307, 0.1481, 0]], "relaxed_in": "r²SCAN", "starting_structure": "a calculated one from the Alexandria database"}, "values": {"is_altermagnet": false, "largest_spin_moment_within_a_sphere_μB": 1.13}, "ground_state": {"method": "r²SCAN", "program": "dft", "energy_above_hull_meV_per_atom": 149, "magnetic_order": "antiferromagnetic"}, "notes_on_the_results": {"notes": ["In the calculated order, spins are parallel out to 6.22 Å, and opposed in all of the Co–Co pairs at 6.28 Å and in none at 6.72 Å. The real crystal's pattern can be another.", "It isn't an altermagnet, since a translation takes one spin's atoms to the other's, which makes the two spins' bands the same at every k-point. None of the orders that were searched is one."]}}